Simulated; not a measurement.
{"formula": "SrZnIn2", "space_group": "Cmcm", "property": "orbital make-up of the electronic states", "method": {"name": "r²SCAN, with Löwdin's projections of the states", "program": "our DFT code", "known_error": "In our tests on 61 crystals, our DFT code and VASP agreed within 0.05 eV on a centre and 1 point on a share nine times in ten, but another choice of orbitals often changes a share by 10 to 60% of itself, and typically moves a centre by 0.1 eV, or by 0.3 for an early metal's d and 0.7 for a metal's p."}, "notes": ["Our DFT code projects the states on free atoms' orbitals, made orthogonal by Löwdin's method, and our own script averages over energy, so counts and shares are approximate.", "A shell's centre is the mean energy of the middle 80% of its filled states, over all its element's atoms, and its marks are the means around their 10% and 90% points. Its count includes its share of the bonds, so a formally empty shell has one too.", "In our tests against measurement (in arXiv:1505.05245 and arXiv:2007.11150), r²SCAN put the d states of Zn and Cd 1.6 to 3.2 eV too high.", "Energies are from the Fermi level, and states are counted down to −17 eV. A shell may have gaps between its marks, so its centre is a mean and needn't be a level. Weight in a distant band can pull a mark far out, and the centre too.", "Densities of states are of both spins, and are converged to about 5%, except beside narrow peaks and in dips. Those at the Fermi level are averaged over about 0.1 eV, so beside a steep edge they take in its tail.", "The rest of the states lies in shells that aren't named, such as most elements' outer s, or in no orbital, as between the atoms. Most metals' empty p shells aren't projected on, so their neighbours' counts and shares take in part of that weight.", "The empty d shell of Sr is projected on for the shares, and not for the counts.", "The d shell of Sr is wide enough to take in part of the neighbours' states, so its weight at the Fermi level can be too high.", "These states are calculated without spin–orbit coupling, which would split In 5p."], "values": {"filled_shells": {"Zn 3d": {"electrons_per_atom": 10.0, "centre_eV": -7.49, "lower_mark_eV": -7.7, "upper_mark_eV": -7.3}, "In 5s": {"electrons_per_atom": 1.3, "centre_eV": -5.54, "lower_mark_eV": -8.1, "upper_mark_eV": -2.0}, "In 5p": {"electrons_per_atom": 2.7, "centre_eV": -2.29, "lower_mark_eV": -6.3, "upper_mark_eV": -0.4}}, "states_at_the_fermi_level_per_eV_per_atom": 0.38, "mean_states_per_eV_per_atom_in_ranges_from_the_fermi_level": {"−1.5 to 0 eV": 0.5, "−0.3 to 0 eV": 0.41, "0 to 0.3 eV": 0.35, "0 to 1.5 eV": 0.31}, "shares_at_the_fermi_level_percent": {"In 5p": 57, "Sr 4d": 27, "In 5s": 5, "Zn 3d": 1, "the rest": 10}, "states_at_the_fermi_level_per_eV_per_atom_of_its_element": {"Sr 4d": 0.41, "Zn 3d": 0.009, "In 5s": 0.037, "In 5p": 0.43}}, "structure": {"cell": {"a": 4.416, "b": 20.328, "c": 4.727}, "sites": [["Sr", "4c", 0, 0.11, 0.25], ["Zn", "4c", 0, 0.331, 0.25], ["In", "4c", 0, 0.4627, 0.25], ["In", "4c", 0, 0.7478, 0.25]], "relaxed_in": "r²SCAN", "starting_structure": "a calculated one from the Alexandria database"}, "ground_state": {"method": "r²SCAN", "program": "our DFT code", "energy_above_hull_meV_per_atom": 46, "magnetic_order": "none"}, "notes_on_the_results": {"notes": ["Within 1.5 eV of the Fermi level the density of states, per eV and atom and averaged over about 0.1 eV, is highest (0.59) at −0.85 eV. It stays above half of that from −2.58 to +0.88 eV, which reaches beyond those 1.5 eV. Within 1.5 eV of the Fermi level it is lowest (0.24) at +1.10 eV."]}, "run_times": {"this_property": ["Our DFT code, r²SCAN single point with density of states, 2 runs (8 atoms, 8×8×8 k-mesh, 3,150-point k-mesh for the density of states): 42 to 64 s each on 16 vCPUs.", "Of these, the runs added for the analysis of the shells (methods run: r²SCAN) used 11 vCPU-minutes.", "Of these, the runs added for the analysis of the Fermi level (methods run: r²SCAN) used 17 vCPU-minutes.", "A calculation may also rest on runs that weren't added for it."]}}